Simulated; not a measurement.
{"formula": "K2FePu3O12", "space_group": "C2/m", "property": "refractive index and optical absorption", "method": {"name": "r²SCAN by independent particles, moved to HSE06's gap, without excitons, local fields, phonons or spin–orbit coupling", "program": "dft", "known_error": "We have no test on magnets, and in our tests on 54 other crystals with direct gaps over 1.2 eV, it missed the refractive index measured below the gap by 3% on average."}, "notes": ["Spin–orbit coupling, which is left out, splits a partly filled f shell, and may change the gap and this spectrum markedly.", "The onsets share the error of HSE06's gap. We have no test on such magnets, and in our tests on four magnetic dioxides of actinides HSE06 missed the measured gap by 0.3 eV on average.", "Coordinates of k are in the reciprocal axes of the conventional cell.", "The remaining notes are on the crystal's structure and ground state.", "A partly filled 5f shell has several states in r²SCAN, and a calculation can end in one that is up to 0.1 eV per atom above the lowest, with another gap and another ranking of the magnetic orders. An order of the 5f electrons can distort a crystal far more here than it really does: in our tests it strained a cubic one by 3.5%.", "r²SCAN puts the filled 5f levels of plutonium too high and the empty ones too low, so the real gap may be much wider than r²SCAN's, as it was by 1.5 to 2 eV in our tests of three dioxides.", "With spin–orbit coupling a gap in r²SCAN is usually too narrow, so it needn't be nearer the real one than the gap without.", "r²SCAN can choose the wrong magnetic order, or give one to a crystal that really has none."], "caution": "Some of these results are doubtful; see the notes after them.", "values": {"refractive_index_at_long_wavelengths": 2.3, "electronic_permittivity": 5.28, "refractive_index_at_589_nm": 2.9, "refractive_index_at_589_nm_by_polarisation": {"at 8° from a": 2.58, "nearly perpendicular to the ab plane": 2.69, "along b": 3.37}, "birefringence_at_long_wavelengths": 0.166, "birefringence_at_589_nm": 0.796, "abbe_number": null, "onset_of_direct_absorption_at_1_per_μm_eV": 2.08, "onset_above_band_gap_eV": 0.01, "onset_of_direct_absorption_at_10_per_μm_eV": 2.27, "direct_absorption_at_589_nm_per_μm": 3.2, "efficiency_of_an_ideal_solar_cell_0.5_μm_thick_by_direct_absorption_percent": 21.0}, "structure": {"cell": {"a": 12.44, "b": 7.781, "c": 7.427, "beta": 121.15}, "sites": [["K", "4i", 0.3191, 0, 0.4993], ["Fe", "2a", 0, 0, 0], ["Pu", "2c", 0, 0, 0.5], ["Pu", "4e", 0.25, 0.25, 0], ["O", "4i", 0.0539, 0, 0.2905], ["O", "4i", 0.3228, 0, 0.0808], ["O", "8j", 0.1283, 0.1823, 0.6615], ["O", "8j", 0.1293, 0.1824, 0.0665]], "relaxed_in": "r²SCAN", "starting_structure": "a calculated one from the Alexandria database"}, "ground_state": {"method": "r²SCAN", "program": "dft", "energy_above_hull_meV_per_atom": 110, "magnetic_order": "ferromagnetic"}, "notes_on_the_results": {"notes": ["Every transition is moved up by 1.21 eV, which makes the least direct gap 2.07 eV, as in HSE06. That is also its band gap.", "The transition across r²SCAN's least direct gap, at the zone-boundary point k = (1, 0, −0.5), is forbidden or nearly so: its Kane energy 2|p|²/m is under 0.01 eV. The first transition at that point whose mean Kane energy is 1 eV or more lies 1.49 eV higher.", "Some polarisation reaches 1 per μm at 2.07 eV, and at 2.18 eV all of them do, a spread of 0.11 eV. The first polarisation lies along b and the last at 19° from a, 90° apart.", "Up to 9 eV, the mean ε₂, smoothed by 0.1 eV, has peaks of 2.9 at 2.4 eV, 5.7 at 3.7 eV and 4.6 at 6.4 eV.", "Light of 589 nm lies above the direct gap, so the index there is the real part of a complex one, which we haven't tested and which can change fast with the wavelength. The mean index doesn't rise from 656 nm to 486, where it is 2.58 and 2.29, so it has no Abbe number.", "Sunlight (AM1.5G) offers 13.1 mA/cm² above the band gap of 2.07 eV, of which a film 500 nm thick on a mirror, with no reflection at its front, absorbs 12.9. With only the radiative loss of a perfect absorber with that gap, a film's efficiency would be 21.0%. That is as uncertain as the absorption near the edge.", "The shift exceeds the gap that it corrects, so the strength of the absorption near the edge is uncertain. Where that absorption is strong, the index is uncertain too, even at long wavelengths. In a magnet one shift for all transitions is crude, and those within an ion's own shell, which colour many such crystals, are missing. With Pu, spin–orbit coupling could lower the edge by anything from almost nothing to about 1.2 eV, and no value from this spectrum is corrected for that. If p, d or f levels of Pu form a band edge, spin–orbit coupling mixes them, which can brighten a weak or forbidden transition, though not one that parity forbids, and can shrink the spread between polarisations. r²SCAN misplaces the f levels of Pu, so the transitions from or to them are unreliable.", "The remaining notes are on the crystal's structure and ground state.", "The crystal's relaxation began in space group R-3m with 18 atoms in the primitive cell, and didn't keep that symmetry.", "The ground state's moments on plutonium are the spins alone, without the orbital moments that spin–orbit coupling brings. The real moments on plutonium, and their order, may be quite different, or they may vanish."]}, "run_times": {"this_property": ["HSE06 single point with band energies, 2 runs (18 atoms, 3×3×3 k-mesh, bands at 8 k-points, spin-polarised): 5.1 to 13 min each on 16 vCPUs.", "PBEsol+U single point, 2 runs (18 atoms, 2×2×2 k-mesh, spin-polarised): 20 to 29 s each on 4 vCPUs (Intel Xeon).", "PBEsol+U search for the lowest filling of the orbitals (18 atoms, 2×2×2 k-mesh, spin-polarised, light settings): 4.5 min on 4 vCPUs (Intel Xeon).", "r²SCAN single point with independent-particle optics, 2 runs (18 atoms, 5×5×5 k-mesh, spin-polarised): 81 s (1 k-point for the optics, 66 empty bands) and 12 min (103 empty bands, k·p interpolation between the k-points) on 16 vCPUs (Intel Xeon).", "Together these used 8.7 vCPU-hours."]}}